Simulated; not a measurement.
{"formula": "MnAl2Se2S2", "space_group": "C2", "property": "surface energy and band edges", "of": {"face": "(0 0 1)", "terminations": ["S, with MnAl at 0.08 Å beneath it as cut", "AlSe2, with S at 1.91 Å beneath it as cut"]}, "method": {"name": "r²SCAN on a slab", "program": "dft"}, "notes": ["The cut breaks 2.4 Al–S (2.27 Å), 2.4 Al–Se (2.39 Å) and 2.4 Mn–Se (2.55 Å) bonds per nm², for the two new faces together.", "The slab's two sides differ, so its energy and stress are their means, and any pair of numbers is in the order of the terminations.", "The slab is bare and stoichiometric. A learned potential (PET-OMat) chose its cut.", "The remaining notes are on the crystal's structure and ground state.", "r²SCAN can choose the wrong magnetic order, or give one to a crystal that really has none."], "caution": "Some of these results are doubtful; see the notes after them.", "values": {"mean_surface_energy_J_per_m2": null, "ionisation_energy_eV": null, "electron_affinity_eV": null}, "structure": {"cell": {"a": 7.838, "b": 10.487, "c": 5.538, "beta": 133.85}, "sites": [["Mn", "2a", 0, 0, 0], ["Al", "2a", 0, 0.5057, 0], ["Al", "2b", 0, 0.2635, 0.5], ["Se", "4c", 0.2343, 0.6416, 0.4818], ["S", "4c", 0.2249, 0.3796, 0.9786]], "relaxed_in": "r²SCAN", "starting_structure": "a calculated one from the Open Quantum Materials Database", "slab": {"atoms": 70, "thickness_A": 20.0, "surface_cell": {"a": 6.55, "b": 12.87, "gamma": 77.3}}}, "ground_state": {"method": "r²SCAN", "program": "dft", "energy_above_hull_meV_per_atom": 5, "magnetic_order": "antiferromagnetic"}, "notes_on_the_results": {"notes": ["As cut, the slab has an electric field inside, from a polar cut or from charge that passes between its sides, and it wasn't relaxed. Another termination of this face needn't have one. Such a field tilts a slab's levels, and makes its energy depend on its thickness. So its figures are unreliable, and none is given as a value.", "The remaining notes are on the crystal's structure and ground state.", "Without a U, the gap in r²SCAN of a compound with moments on an open d shell can be several times too narrow."], "on_the_method": {"known_error": "None applies, since it gives no value."}}, "run_times": {"this_property": ["The learned potential PET-OMat, first guess at the structure, which DFT may not use (14 atoms): 11 s on 4 vCPUs (AMD EPYC).", "The learned potential PET-OMat, screening and relaxations of candidate slabs, 6 runs (at most 96 atoms): from 89 s (1 face) to 4.8 min (14 faces) on 16 vCPUs (AMD EPYC), summing to 14 min.", "r²SCAN single point, 29 runs (spin-polarised): from 9 s (14 atoms, 40 k-points) to 9.8 min (70 atoms, 45 k-points, cell with vacuum) on 16 vCPUs (AMD EPYC), summing to 67 min.", "r²SCAN relaxation in a fixed cell, 4 runs (spin-polarised, cell with vacuum): from 99 s (84 atoms, 2 k-points, 6 steps) to 3.6 min (84 atoms, 4 k-points, 8 steps) on 16 vCPUs (AMD EPYC), summing to 9.8 min.", "r²SCAN single point with band energies, 2 runs (bands at 14 k-points, spin-polarised, cell with vacuum): 6.2 min (84 atoms, 9 k-points) and 8.7 min (126 atoms, 4 k-points) on 16 vCPUs (AMD EPYC).", "r²SCAN single point with band energies (14 atoms, 24 k-points, bands at 1 k-point, spin-polarised): 13 s on 4 vCPUs (AMD EPYC).", "HSE06 single point with band energies (14 atoms, 24 k-points, bands at 5 k-points, spin-polarised): 49 s on 16 vCPUs (AMD EPYC).", "HSE06 single point, 2 runs (spin-polarised, cell with vacuum): 5.5 min (56 atoms, 4 k-points) and 6.7 min (84 atoms, 2 k-points) on 16 vCPUs (AMD EPYC).", "Together these used 31 vCPU-hours.", "These runs were for 7 cuts of its faces together."]}}